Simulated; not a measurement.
{"formula": "FeGeSi30", "space_group": "P1", "property": "band gap under pressure", "method": {"name": "r²SCAN, from cells of slightly less and more volume with the shape and atoms relaxed, at 0 K", "program": "dft", "known_error": "In our tests of r²SCAN on nine mostly stiff crystals without moments, the gap's dE/d ln V was on average 1.0 eV from the measured one and its dE/dP 7 meV per GPa, though a soft crystal's error per GPa can be many times that."}, "notes": ["The remaining notes are on the crystal's structure and ground state.", "r²SCAN puts the magnetic metals Cr, Fe and Co too low in energy beside many of their compounds, so one that has been made can seem unstable, most of all where that element is among its competing phases.", "In an intermetallic compound, boride, carbide or silicide of a transition metal, the gap in r²SCAN can be too wide as well as too narrow."], "caution": "Some of these results are doubtful; see the notes after them.", "structure": {"cell": {"a": 8.589, "b": 9.408, "c": 9.41, "alpha": 70.52, "beta": 68.58, "gamma": 68.6}, "sites": [["Fe", "1a", -0.0001, -0.0002, 0], ["Ge", "1a", 0.7508, 0.6888, 0.1863], ["Si", "1a", 0.0006, 0.2464, 0.2497], ["Si", "1a", 0.0024, 0.4961, 0.2509], ["Si", "1a", 0.2392, 0.8195, 0.0596], ["Si", "1a", 0.248, 0.0615, 0.5653], ["Si", "1a", 0.2476, 0.5604, 0.8144], ["Si", "1a", 0.2472, 0.8133, 0.3109], ["Si", "1a", 0.2478, 0.5639, 0.0627], ["Si", "1a", 0.249, 0.3091, 0.8139], ["Si", "1a", 0.2503, 0.0606, 0.314], ["Si", "1a", 0.2498, 0.3112, 0.5634], ["Si", "1a", 0.4957, 0.6248, 0.3765], ["Si", "1a", 0.4974, 0.6243, 0.6259], ["Si", "1a", 0.4969, 0.875, 0.8743], ["Si", "1a", 0.499, 0.3759, 0.1251], ["Si", "1a", 0.4992, 0.8746, 0.6237], ["Si", "1a", 0.4996, 0.1235, 0.876], ["Si", "1a", 0.5007, 0.1254, 0.1249], ["Si", "1a", 0.5001, 0.3739, 0.3757], ["Si", "1a", 0.7487, 0.4367, 0.6874], ["Si", "1a", 0.7483, 0.6857, 0.935], ["Si", "1a", 0.7502, 0.1857, 0.6905], ["Si", "1a", 0.7507, 0.9377, 0.4362], ["Si", "1a", 0.7506, 0.1861, 0.4395], ["Si", "1a", 0.7502, 0.434, 0.9374], ["Si", "1a", 0.7597, 0.9439, 0.1798], ["Si", "1a", 0.9992, 0.75, 0.5002], ["Si", "1a", 0.9987, 0.75, 0.7514], ["Si", "1a", 0.9993, 0.9986, 0.761], ["Si", "1a", 0.9995, 0.2391, 0.0003], ["Si", "1a", 0.9998, 0.4987, 0.5011]], "relaxed_in": "r²SCAN", "starting_structure": "a calculated one from the Open Quantum Materials Database"}, "values": {"gap_slope_with_pressure_meV_per_GPa": -2.9, "gap_slope_with_log_volume_eV": 0.28, "least_direct_gap_slope_with_log_volume_eV": null, "hydrostatic_bulk_modulus_GPa": 96.0}, "ground_state": {"method": "r²SCAN", "program": "dft", "energy_above_hull_meV_per_atom": 107, "band_gap_eV": 0.74, "magnetic_order": "none"}, "notes_on_the_results": {"notes": ["With 2% less and more volume (steps of 0.02 in ln V), and the shape and atoms relaxed, the pressure changes by +2.00 and −1.84 GPa, which is a bulk modulus of 96.0 GPa. Each 1% of volume changes a by 0.33%, b by 0.33% and c by 0.33%, and the angles too.", "The r²SCAN gap changes by −6 meV when squeezed and by +5 meV when stretched, so dE/d ln V is 0.28 eV and dE/dP is −2.9 meV per GPa.", "The least direct gap is given no slope, since the cell folds the bands of a smaller one.", "A slope of under 1 eV in the volume is within the method's error, so even its sign is unsure."]}, "run_times": {"this_property": ["r²SCAN relaxation in a fixed cell, 9 runs (32 atoms, 80 k-points): from 42 s (1 step) to 1.8 min (4 steps) on 16 vCPUs, summing to 12 min.", "r²SCAN single point with band energies, 3 runs (32 atoms, 36 k-points): from 33 s (bands at 65 k-points) to 49 s (bands at 64 k-points) on 16 vCPUs, summing to 2.0 min.", "Together these used 3.6 vCPU-hours."]}}